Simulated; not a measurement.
{"formula": "C6H13FO5", "space_group": "P2_1", "property": "refractive index and optical absorption", "method": {"name": "r²SCAN+rVV10 by independent particles, moved to HSE06's gap, without excitons, local fields, phonons or spin–orbit coupling", "program": "dft", "known_error": "In our tests on three crystals of molecules or rare-gas atoms the refractive index was 6 to 9% too high, partly because their relaxed cells are denser than the measured ones."}, "notes": ["The onsets rest on HSE06's gap, which is too narrow in such crystals, and leave out excitons, which lower a real edge and so take back much of that error, or reverse it. In our two tests, that gap lay 0.3 and 0.4 eV above the measured edge of absorption.", "Coordinates of k are in the reciprocal axes of the conventional cell.", "The remaining notes are on the crystal's structure and ground state.", "In a crystal of molecules, the gap in r²SCAN+rVV10 was typically 35 to 45% narrower than by G₀W₀ in our tests."], "structure": {"cell": {"a": 4.695, "b": 8.439, "c": 9.722, "beta": 103.85}, "sites": [["C", "2a", 0.0328, 0, 0.4296], ["C", "2a", 0.1589, 0.0239, 0.3026], ["C", "2a", 0.1592, 0.9606, 0.6954], ["C", "2a", 0.2783, 0.9697, 0.5625], ["C", "2a", 0.2859, 0.9061, 0.9592], ["C", "2a", 0.4026, 0.9279, 0.8277], ["H", "2a", 0.0002, 0.863, 0.6824], ["H", "2a", 0.087, 0.6069, 0.5541], ["H", "2a", 0.1382, 0.5878, 0.2405], ["H", "2a", 0.0929, 0.2806, 0.6317], ["H", "2a", 0.1045, 0.8217, 0.9384], ["H", "2a", 0.2046, 0.0191, 0.9901], ["H", "2a", 0.2508, 0.9155, 0.2697], ["H", "2a", 0.3237, 0.1178, 0.3208], ["H", "2a", 0.3455, 0.4209, 0.8919], ["H", "2a", 0.4336, 0.0694, 0.575], ["H", "2a", 0.4283, 0.3434, 0.5028], ["H", "2a", 0.4698, 0.6515, 0.1284], ["H", "2a", 0.4844, 0.3192, 0.1897], ["O", "2a", 0.0176, 0.1069, 0.7085], ["O", "2a", 0.1771, 0.375, 0.5968], ["O", "2a", 0.3815, 0.5505, 0.1479], ["O", "2a", 0.4228, 0.8247, 0.5515], ["O", "2a", 0.495, 0.3419, 0.9268], ["F", "2a", 0.0704, 0.5725, 0.8137]], "relaxed_in": "r²SCAN+rVV10", "starting_structure": "a measured one from the Crystallography Open Database"}, "values": {"refractive_index_at_long_wavelengths": 1.56, "electronic_permittivity": 2.43, "refractive_index_at_589_nm": 1.57, "refractive_index_at_589_nm_by_polarisation": {"nearly perpendicular to the ab plane": 1.55, "at 6° from a": 1.57, "along b": 1.58}, "birefringence_at_long_wavelengths": 0.027, "birefringence_at_589_nm": 0.027, "abbe_number": 82, "onset_of_direct_absorption_at_1_per_μm_eV": 7.32, "onset_above_band_gap_eV": 0.11, "onset_of_direct_absorption_at_10_per_μm_eV": 8.47, "direct_absorption_at_589_nm_per_μm": 0, "efficiency_of_an_ideal_solar_cell_0.5_μm_thick_by_direct_absorption_percent": 0.0}, "ground_state": {"method": "r²SCAN+rVV10", "program": "dft", "energy_above_hull_meV_per_atom": 197, "magnetic_order": "none"}, "notes_on_the_results": {"notes": ["Every transition is moved up by 1.29 eV, which makes the least direct gap 7.22 eV, as in HSE06. That is also its band gap, to within 0.02 eV.", "The transition across r²SCAN+rVV10's least direct gap, at a point near k = (0.06, 0, −0.22), is weak: its Kane energy 2|p|²/m is 0.02 eV, as a mean over polarisations. The first transition at that point whose mean Kane energy is 1 eV or more lies 2.86 eV higher.", "Some polarisation reaches 1 per μm at 7.28 eV, and at 7.66 eV all of them do, a spread of 0.38 eV. The first polarisation lies nearly perpendicular to the ab plane and the last at 12° from a, 81° apart.", "The remaining notes are on the crystal's structure and ground state.", "Its volume ends 5% smaller than in the measured structure from which it began. The calculation leaves out thermal and zero-point expansion."]}, "run_times": {"this_property": ["HSE06 single point with band energies (50 atoms, 16 k-points, bands at 5 k-points): 18 s on 16 vCPUs (AMD EPYC).", "r²SCAN+rVV10 single point with independent-particle optics (50 atoms, 54 k-points, 183 bands, k·p interpolation between the k-points): 39 s on 16 vCPUs (Intel Xeon).", "r²SCAN+rVV10 single point with independent-particle optics (50 atoms, 54 k-points, 1 k-point for the optics, 79 empty bands): 39 s on 16 vCPUs (Intel Xeon).", "Together these used 26 vCPU-minutes."]}}